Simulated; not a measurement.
{"formula": "Sc5Sb", "space_group": "Cmmm", "property": "electric field gradients and quadrupole couplings", "method": {"name": "r²SCAN", "program": "dft", "known_error": "In our tests on 74 crystals, none a known magnet or with a U, 83 quadrupole couplings lay typically 10% from the measured ones, but small ones can be far off, and in four salts with nearly degenerate d orbitals Fe's Mössbauer splittings were mostly 1.6 to 3 times too large."}, "notes": ["The gradients are for atoms at rest. Vzz is the tensor's principal value of largest size. A coupling is the size of eQVzz/h, for the isotope's tabulated quadrupole moment Q (Stone, IAEA, INDC(NDS)-0833, 2021). A site's number counts its element's sites in the structure's order.", "Spin–orbit coupling is left out, which can move the gradients at and beside Sb. In our tests it moved some heavy elements' by next to nothing, and Bi's in Bi₂Se₃ by over half.", "The gradients are those of the magnetic state, whose order, uneven filling of the orbitals or slight distortion can give a site a gradient or an asymmetry that the structure's symmetry forbids. Where it makes a site's atoms differ, the largest is given. An NQR line leaves out the hyperfine field of that order, which would split it.", "The remaining notes are on the crystal's structure and ground state.", "r²SCAN can give a metal moments that are too large, or that the real one lacks, and can choose the wrong order."], "caution": "Some of these results are doubtful; see the notes after them.", "structure": {"cell": {"a": 4.443, "b": 14.408, "c": 4.407}, "sites": [["Sc", "2a", 0, 0, 0], ["Sc", "4i", 0, 0.3334, 0], ["Sc", "4j", 0, 0.1637, 0.5], ["Sb", "2c", 0.5, 0, 0.5]], "relaxed_in": "r²SCAN", "starting_structure": "a calculated one from the Alexandria database"}, "values": {"sites": {"Sc1": {"Vzz_1e21_V_per_m2": -4.72, "asymmetry": 0.0, "isotope": "45Sc", "quadrupole_coupling_size_MHz": 25.1, "highest_NQR_line_MHz": 5.38}, "Sc2": {"Vzz_1e21_V_per_m2": 1.64, "asymmetry": 0.69, "isotope": "45Sc", "quadrupole_coupling_size_MHz": 8.74, "highest_NQR_line_MHz": 1.78}, "Sc3": {"Vzz_1e21_V_per_m2": 1.76, "asymmetry": 0.06, "isotope": "45Sc", "quadrupole_coupling_size_MHz": 9.38, "highest_NQR_line_MHz": 2.01}, "Sb": {"Vzz_1e21_V_per_m2": 3.66, "asymmetry": 0.06, "Vzz_axis": "along b", "isotope": "121Sb", "quadrupole_coupling_size_MHz": 48.0, "highest_NQR_line_MHz": 14.4}}}, "ground_state": {"method": "r²SCAN", "program": "dft", "energy_above_hull_meV_per_atom": 94, "magnetic_order": "ferromagnetic", "kind_of_order_is_decided_in_this_method": false}, "notes_on_the_results": {"notes": ["By Löwdin's projections, Sb's p orbital along the axis of Vzz holds 1.36 electrons, and the two across it 1.37 each on average. These counts move charge from anions to cations, so they compare only between sites with like neighbours, and to about 0.03 electron. In our tests an imbalance of under 0.2 electron followed the gradient poorly.", "At Sc1, Sc2 and Sc3, a coarser mesh of k-points may change the gradient by up to a quarter, or by 0.04 × 10²¹ V/m² where it is small.", "The remaining notes are on the crystal's structure and ground state.", "The magnetic order is undecided, since the lowest states are too close to rank with confidence."]}, "run_times": {"this_property": ["r²SCAN single point with electric field gradients, 2 runs (6 atoms, spin-polarised): 40 s (1,350 k-points) and 70 s (2,940 k-points) on 16 vCPUs (AMD EPYC).", "r²SCAN single point (6 atoms, 720 k-points, spin-polarised): 27 s on 16 vCPUs (AMD EPYC).", "Together these used 37 vCPU-minutes."]}}